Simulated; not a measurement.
{"formula": "KTl2InBr6", "space_group": "R-3", "property": "refractive index and optical absorption", "method": {"name": "r²SCAN+rVV10 by independent particles, moved to HSE06's gap, without excitons, local fields, phonons or spin–orbit coupling", "program": "dft", "known_error": "In our tests on 54 crystals with direct gaps over 1.2 eV, it missed the refractive index measured below the gap by 3% on average, while Abbe numbers were about a quarter too high, and absorption near the edge was often only half the measured."}, "notes": ["If p, d or f levels of Tl form a band edge, spin–orbit coupling mixes them, which can brighten a weak or forbidden transition, though not one that parity forbids, and can shrink the spread between polarisations.", "The onsets share the error of HSE06's gap. In our tests on 150 semiconductors to which it gave 1 to 4 eV, HSE06 missed the measured gap by 0.3 eV on average, and was up to about 1 eV too narrow in ionic ones.", "In our tests on five halides of Tl or Pb, HSE06's gap with the coupling was 0.4 to 1.0 eV narrower than the measured one.", "The remaining notes are on the crystal's structure and ground state.", "Without spin–orbit coupling, the gap in r²SCAN+rVV10 of a halide of Tl or Pb is typically about 10% too narrow."], "structure": {"cell": {"a": 8.258, "c": 17.647}, "sites": [["K", "3a", 0, 0, 0], ["Tl", "6c", 0, 0, 0.2664], ["In", "3b", 0, 0, 0.5], ["Br", "18f", 0.0435, 0.284, 0.5877]], "relaxed_in": "r²SCAN+rVV10", "starting_structure": "a calculated one from the Alexandria database"}, "values": {"refractive_index_at_long_wavelengths": 1.94, "electronic_permittivity": 3.77, "refractive_index_at_589_nm": 2.01, "refractive_index_at_589_nm_by_polarisation": {"across c": 2.01, "along c": 1.99}, "birefringence_at_long_wavelengths": 0.016, "birefringence_at_589_nm": 0.018, "abbe_number": 20, "onset_of_direct_absorption_at_1_per_μm_eV": 3.88, "onset_above_band_gap_eV": 0.19, "onset_of_direct_absorption_at_10_per_μm_eV": 4.15, "direct_absorption_at_589_nm_per_μm": 0, "efficiency_of_an_ideal_solar_cell_0.5_μm_thick_by_direct_absorption_percent": 0.1}, "ground_state": {"method": "r²SCAN+rVV10", "program": "dft", "energy_above_hull_meV_per_atom": 32, "magnetic_order": "none"}, "notes_on_the_results": {"notes": ["Every transition is moved up by 0.59 eV, which makes the least direct gap 3.85 eV, as in HSE06. The band gap in HSE06 is 3.69 eV, and without phonons nothing is absorbed between the two.", "The transition across r²SCAN+rVV10's least direct gap, at Γ, is weak: its Kane energy 2|p|²/m is 0.28 eV, as a mean over polarisations (0.00 across c and 0.85 along c). The first transition at that point whose mean Kane energy is 1 eV or more lies 2.16 eV higher.", "Some polarisation reaches 1 per μm at 3.85 eV, and at 3.95 eV all of them do, a spread of 0.09 eV. By axis, it is first reached at 3.95 eV across c and 3.85 eV along c.", "Up to 11 eV, the mean ε₂, smoothed by 0.1 eV, has peaks of 1.3 at 4.5 eV, 11 at 6.6 eV and 4.3 at 8.8 eV.", "The remaining notes are on the crystal's structure and ground state.", "The crystal's relaxation began in space group R3 with 10 atoms in the primitive cell, and ended within 0.03 Å of the higher symmetry of space group R-3."]}, "run_times": {"this_property": ["HSE06 single point with band energies (10 atoms, 3×3×3 k-mesh, bands at 3 k-points): 29 s on 16 vCPUs (Intel Xeon).", "r²SCAN+rVV10 single point with independent-particle optics (10 atoms, 4×4×4 k-mesh, 105 bands, k·p interpolation between the k-points): 63 s on 4 vCPUs (Intel Xeon).", "r²SCAN+rVV10 single point with independent-particle optics (10 atoms, 4×4×4 k-mesh, 1 k-point for the optics, 25 empty bands): 41 s on 4 vCPUs (Intel Xeon).", "Together these used 15 vCPU-minutes."]}}